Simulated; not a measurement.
{"formula": "ZnAu2Cl8", "space_group": "C2/c", "property": "electric field gradients and quadrupole couplings", "method": {"name": "r²SCAN+rVV10", "program": "dft", "known_error": "These runs use's own PAW data, which differ from the ground state's."}, "notes": ["The gradients are for atoms at rest. Vzz is the tensor's principal value of largest size. A coupling is the size of eQVzz/h, for the isotope's tabulated quadrupole moment Q (Stone, IAEA, INDC(NDS)-0833, 2021). A site's number counts its element's sites in the structure's order.", "Spin–orbit coupling is left out, which can move the gradients at and beside Au. In our tests it moved some heavy elements' by next to nothing, and Bi's in Bi₂Se₃ by over half.", "The remaining notes are on the crystal's structure and ground state.", "In our tests on compounds of Rh, Ir, Pd, Pt or Au with oxygen or a halogen, the gap in r²SCAN+rVV10 was typically 30 to 50% narrower than HSE06's, which may itself be too wide."], "values": {"sites": {"Zn": {"Vzz_1e21_V_per_m2": 0.36, "asymmetry": 0.19, "isotope": "67Zn", "quadrupole_coupling_size_MHz": 1.05, "highest_NQR_line_MHz": 0.313}, "Au": {"Vzz_1e21_V_per_m2": -4.06, "asymmetry": 0.78, "Vzz_axis": "at 80° to its shortest bond (to Cl)", "isotope": "197Au", "quadrupole_coupling_size_MHz": 53.6, "highest_NQR_line_MHz": 29.4}, "Cl1": {"Vzz_1e21_V_per_m2": 25.8, "asymmetry": 0.51, "isotope": "35Cl", "quadrupole_coupling_size_MHz": 50.9, "highest_NQR_line_MHz": 26.5}, "Cl2": {"Vzz_1e21_V_per_m2": 25.4, "asymmetry": 0.56, "isotope": "35Cl", "quadrupole_coupling_size_MHz": 50.2, "highest_NQR_line_MHz": 26.4}, "Cl3": {"Vzz_1e21_V_per_m2": 22.4, "asymmetry": 0.52, "isotope": "35Cl", "quadrupole_coupling_size_MHz": 44.3, "highest_NQR_line_MHz": 23.1}, "Cl4": {"Vzz_1e21_V_per_m2": 32.6, "asymmetry": 0.04, "isotope": "35Cl", "quadrupole_coupling_size_MHz": 64.4, "highest_NQR_line_MHz": 32.2}}}, "structure": {"cell": {"a": 16.625, "b": 7.237, "c": 11.998, "beta": 131.26}, "sites": [["Zn", "4e", 0, 0.2413, 0.25], ["Au", "8f", 0.2392, 0.1018, 0.3591], ["Cl", "8f", 0.0827, 0.2121, 0.1402], ["Cl", "8f", 0.1062, 0.5047, 0.4159], ["Cl", "8f", 0.1384, 0.0134, 0.4214], ["Cl", "8f", 0.1654, 0.3023, 0.7049]], "relaxed_in": "r²SCAN+rVV10", "starting_structure": "a guess, made by putting other elements into another crystal's structure, and relaxing or resizing it with learned potentials"}, "ground_state": {"method": "r²SCAN+rVV10", "program": "dft", "energy_above_hull_meV_per_atom": 0, "magnetic_order": "none"}, "notes_on_the_results": {"notes": ["By Löwdin's projections in the DFT code, Au's d orbitals hold 9.24 electrons, and dxy + dx²−y² − (dxz + dyz)/2 − dz² is −0.57, with z along the axis of Vzz. These counts move charge from anions to cations, so they compare only between sites with like neighbours, and to about 0.03 electron. A positive imbalance makes Vzz more positive, but uneven p orbitals, which aren't counted, often outweigh it.", "The gradient at Au is less sure than the known error says. Those of linear gold(I) were 11 to 38% too small, and those of square-planar gold(III) up to 1.9 mm/s off, most of all where the measured one is near zero."]}, "run_times": {"this_property": ["r²SCAN+rVV10 single point with electric field gradients (22 atoms, 75 k-points): 74 s on 4 vCPUs (Intel Xeon).", "r²SCAN+rVV10 single point (22 atoms, 75 k-points): 25 s on 16 vCPUs (Intel Xeon).", "Together these used 12 vCPU-minutes."]}}